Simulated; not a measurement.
{"formula": "La5Sn2Si", "space_group": "Pbam", "property": "magnetic ordering temperature, exchange couplings and magnons", "method": {"name": "r²SCAN linear response, with a classical Monte Carlo", "program": "The DFT code and UppASD 6.0.2"}, "notes": ["The spins are turned slightly, with all the electrons free to relax, and the energy is mapped on E = −Σ J e·e over pairs of unit vectors, so a positive J favours parallel spins.", "The Curie–Weiss temperature is much rougher than an ordering temperature, and can have the wrong sign where couplings compete.", "A coupling's neighbours are the number of such pairs that an atom of its first site has, on average.", "An element's sites are numbered as they come in the structure.", "The values leave out spin–orbit coupling.", "The remaining notes are on the crystal's structure and ground state.", "r²SCAN can give a metal moments that are too large, or that the real one lacks, and can choose the wrong order."], "caution": "Some of these results are doubtful; see the notes after them.", "values": {"curie_temperature_K": 270, "mean_field_temperature_K": 378, "curie_weiss_temperature_K": 378, "model_keeps_the_order": true, "magnon_bandwidth_meV": 372, "spin_wave_stiffness_meV_Å2": 704, "exchange_stiffness_pJ_per_m": 2.8, "mean_spins_with_what_they_induce_μB": {"La1": 1.01, "La3": 0.83}, "chief_couplings": [{"pair": "La1–La3", "distance_Å": 3.63, "neighbours": 4, "J_meV": 20.9}, {"pair": "La1–La3", "distance_Å": 6.36, "neighbours": 4, "J_meV": 1.9}, {"pair": "La1–La3", "distance_Å": 6.44, "neighbours": 4, "J_meV": 2.8}, {"pair": "La3–La3", "distance_Å": 3.78, "neighbours": 1, "J_meV": 14.5}, {"pair": "La3–La3", "distance_Å": 4.8, "neighbours": 2, "J_meV": 3.3}, {"pair": "La3–La3", "distance_Å": 5.46, "neighbours": 1, "J_meV": -7.3}, {"pair": "La3–La3", "distance_Å": 6.11, "neighbours": 2, "J_meV": 7.6}, {"pair": "La3–La3", "distance_Å": 6.38, "neighbours": 2, "J_meV": 3.1}]}, "structure": {"cell": {"a": 8.493, "b": 13.092, "c": 4.798}, "sites": [["La", "2a", 0, 0, 0], ["La", "4g", 0.146, 0.2928, 0], ["La", "4h", 0.1963, 0.5681, 0.5], ["Sn", "4h", 0.0764, 0.829, 0.5], ["Si", "2c", 0, 0.5, 0]], "relaxed_in": "r²SCAN", "starting_structure": "a calculated one from the Alexandria database"}, "ground_state": {"method": "r²SCAN", "program": "dft", "energy_above_hull_meV_per_atom": 19, "magnetic_order": "ferromagnetic", "kind_of_order_is_decided_in_this_method": false}, "notes_on_the_results": {"notes": ["No d or f shell in it has a moment of over 0.25 μB, so the model takes the atoms with the largest moments for its spins. Such moments needn't act as rigid spins, so its temperatures may be far off.", "In this calculation it is a metal. The moment on La2 (0.40 μB) counts as induced, and not as a spin. Induced moments are by Hirshfeld's partitioning.", "All of one atom's couplings add up to: La1 +116, La3 +86.8 meV. The model fades them out between 12 and 24 Å, and each sum is of the faded ones, though the chief couplings are given whole.", "In the model this order is stable against every small turn, so no spiral, canting or other order lies lower.", "Moments this small change their size as they turn, which the model leaves out, so the temperatures may be wrong by a factor of two or more.", "The magnons are from linear spin-wave theory without anisotropy. Their stiffness is the geometric mean of three principal values that run from 500 to 870 meV Å². The higher magnons would be broadened by the electrons' spin flips. The model holds these small moments at a fixed size, so its magnons may be far off.", "The response is on a k-mesh of 216 points, with a smearing of 0.1 eV.", "A metal's distant couplings converge slowly. In our test on 142 metals of up to 16 atoms, by the force theorem, a k-mesh 1.5 times as fine, with the couplings faded out by 36 Å, changed the mean-field temperature by a median 1%. It changed those stiffnesses and magnon speeds that we would give as values by a median 3%, and one in ten by over 14%, and it reversed the order's stability against small turns in 9 of the metals.", "The remaining notes are on the crystal's structure and ground state.", "The crystal lies 19 meV per atom above another structure of this formula, one built by analogy with a form of La₅TcSn₂, in space group Pnma.", "The magnetic order is undecided, since the lowest states are too close to rank with confidence."]}, "run_times": {"this_property": ["r²SCAN single point (16 atoms, 30 k-points, spin-polarised, light settings): 26 s on 4 vCPUs (AMD EPYC).", "r²SCAN single point with exchange couplings (16 atoms, 216 k-points, spin-polarised): 14 min on 60 vCPUs (Intel Xeon).", "UppASD, classical Heisenberg Monte Carlo temperature scan with the model's ground state and spin waves (6 spins and 1,974 couplings per cell, supercells of some thousands of spins): 4.5 min on 2 vCPUs (AMD EPYC).", "Together these used 14 vCPU-hours."]}}